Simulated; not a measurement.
{"formula": "ScMnGe2", "space_group": "Pbam", "property": "relaxed structure and formation energy", "method": {"name": "r²SCAN", "program": "dft", "known_error": "On magnetic metals in our tests, it missed measured formation enthalpies by 0.08 eV per atom and volumes by 2% on average. Its competing phases and elements may have used any of our builds. Put on one zero, their energies agreed within 0.13 meV per atom in nine of ten, but about one magnetic run in fifty ended in another state."}, "notes": ["A learned potential took the relaxation's first steps, and DFT finished it. No distortion of lower symmetry was looked for, except any that an order of spins or orbitals brings, so the crystal may be unstable against one.", "The hull is built from a list of measured and predicted phases of these elements, in the same method. Most of those were relaxed by a learned potential and then loosely by DFT, which in a few left the potential's cell as it was.", "In our tests the cohesive energies of 22 transition metals missed by 0.4 eV per atom on average, and a compound carries its elements' errors in proportion.", "The states at the Fermi level are averaged over about 0.1 eV.", "A label such as Sc1 counts that element's sites, in the structure's order.", "The formation energy is relative to hcp Sc (ferromagnetic in r²SCAN, unlike the real metal; the moments lower that metal by about 40 meV per Sc atom), antiferromagnetic δ-Mn (lower in r²SCAN than its usual form) and diamond Ge.", "Our list of phases has no other structure of this formula, so none was compared.", "r²SCAN can give a metal moments that are too large, or that the real one lacks, and can choose the wrong order."], "structure": {"cell": {"a": 9.522, "b": 10.522, "c": 7.998}, "sites": [["Sc", "4g", 0.1644, 0.1797, 0], ["Sc", "8i", 0.1727, 0.4517, 0.2461], ["Mn", "4e", 0, 0, 0.2454], ["Mn", "8i", 0.0854, 0.7464, 0.2524], ["Ge", "4g", 0.0398, 0.6153, 0], ["Ge", "4g", 0.1346, 0.8965, 0], ["Ge", "4h", 0.0384, 0.6115, 0.5], ["Ge", "4h", 0.124, 0.9025, 0.5], ["Ge", "8i", 0.1648, 0.1799, 0.3445]], "relaxed_in": "r²SCAN", "before_relaxation": {"source": "a calculated one from the Materials Project", "space_group": "Pbam", "cell": {"a": 9.611, "b": 10.552, "c": 7.98}, "sites": [["Sc", "4g", 0.1647, 0.1811, 0], ["Sc", "8i", 0.1709, 0.4523, 0.2468], ["Mn", "4e", 0, 0, 0.2458], ["Mn", "8i", 0.0874, 0.7496, 0.2525], ["Ge", "4g", 0.0387, 0.6148, 0], ["Ge", "4g", 0.1319, 0.9, 0], ["Ge", "4h", 0.0356, 0.6127, 0.5], ["Ge", "4h", 0.1287, 0.9083, 0.5], ["Ge", "8i", 0.1636, 0.1808, 0.3439]]}}, "values": {"formation_energy_eV_per_atom": -0.553, "energy_above_hull_meV_per_atom": 0, "cohesive_energy_eV_per_atom": 4.31, "band_gap_eV": 0.0, "states_at_fermi_level_per_eV_per_atom": 0.37, "unenhanced_sommerfeld_coefficient_mJ_per_K2_per_mol_of_atoms": 0.87, "density_g_per_cm3": 6.1, "volume_Å3_per_atom": 16.69, "magnetic_order": "antiferromagnetic", "kind_of_order_is_decided_in_this_method": true, "net_moment_μB_per_formula_unit": 0.0, "dimensions_of_bonding": 3, "is_polar": false, "nearest_neighbours_Å": {"Ge–Ge": 2.46, "Mn–Ge": 2.48, "Sc–Ge": 2.75}, "neighbours": {"Sc1": "7 Ge at 2.76 to 2.99 Å, 6 Mn (2 at 3.14, 2 at 3.20 and 2 at 3.22 Å) and 4 Sc at 3.47 Å", "Sc2": "8 Ge at 2.75 to 2.97 Å, 4 Mn (2 at 3.16, 1 at 3.21 and 1 at 3.22 Å) and 3 Sc (1 at 3.44 and 2 at 3.47 Å)", "Mn1": "6 Ge (2 at 2.57 and 4 at 2.58 Å), 2 Mn at 2.79 Å and 4 Sc (2 at 3.14 and 2 at 3.16 Å) [distorted icosahedron]", "Mn2": "6 Ge at 2.48 to 2.61 Å, 1 Mn at 2.79 Å and 5 Sc at 3.16 to 3.22 Å [distorted icosahedron]", "Ge1": "2 Mn at 2.48 Å, 2 Ge at 2.54 and 3.09 Å and 6 Sc (4 at 2.90 and 2 at 2.91 Å)", "Ge2": "4 Mn (2 at 2.58 and 2 at 2.61 Å), 5 Sc at 2.75 to 2.99 Å and 1 Ge at 3.09 Å", "Ge3": "1 Ge at 2.46 Å, 2 Mn at 2.48 Å and 4 Sc at 2.93 Å", "Ge4": "4 Mn (2 at 2.57 and 2 at 2.60 Å) and 2 Sc at 2.85 Å", "Ge5": "1 Ge at 2.49 Å, 3 Mn (1 at 2.58, 1 at 2.59 and 1 at 2.61 Å) and 3 Sc (1 at 2.76, 1 at 2.96 and 1 at 2.97 Å)"}, "lowest_mixture_of_other_formulas": [{"formula": "ScMn6Ge6", "space_group": "P6/mmm", "share_of_atoms": 0.542, "formation_energy_eV_per_atom": -0.286, "structure_is_from": "the Materials Project"}, {"formula": "ScGe", "space_group": "Cmcm", "share_of_atoms": 0.417, "formation_energy_eV_per_atom": -0.895, "structure_is_from": "the Materials Project"}, {"formula": "Ge", "share_of_atoms": 0.042}], "energy_above_that_mixture_meV_per_atom": -25}, "notes_on_the_results": {"notes": ["The relaxed crystal is itself among the listed phases, one from the Materials Project, and the Materials Project or the COD lists a sample in its space group."]}, "run_times": {"relaxation_and_ground_state": ["The learned potential PET-OMat, first guess at the structure, which DFT may not use (48 atoms): 9 s on 4 vCPUs (AMD EPYC).", "r²SCAN single point, 28 runs (spin-polarised): from 38 s (48 atoms, 72 k-points, light settings) to 4.1 min (96 atoms, 72 k-points) on 16 vCPUs, summing to 46 min.", "r²SCAN relaxation, 3 runs (spin-polarised): from 2.8 min (48 atoms, 54 k-points, 8 steps) to 7.7 min (96 atoms, 24 k-points, 6 steps) on 16 vCPUs, summing to 15 min.", "r²SCAN single point with band energies (96 atoms, 72 k-points, bands at 66 k-points, spin-polarised): 9.4 min on 16 vCPUs (AMD EPYC).", "Together these used 19 vCPU-hours."]}}